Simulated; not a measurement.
{"film": "amorphous In–Ga–Zn oxide (In:Ga:Zn = 1:1:2)", "defect": "none", "method": "Plane-wave PAW DFT in VASP 6.6.1, with the potentials In_d, Ga_d_GW, Zn, O and H, at 450 eV, in a periodic amorphous cell of about 72 metal atoms, made self-consistent at the one k-point (¼, ¼, ¼). Each run begins with a rough one in PBEsol, which in a charged cell gives a BRMIX warning, as it starts from neutral atoms. Every run is a single point at a structure that r²SCAN relaxed in our DFT code, in a cell that a learned potential had quenched. r²SCAN and LAK are meta-GGAs, and HSE06 is a screened hybrid. A shift is a core electron's binding energy, as XPS sees it, less its element's mean in the perfect cell. An initial-state shift has no hole, and is that of the depth of r²SCAN's 1s level, for the metals too. A shift with the hole comes from the cost in total energy of taking an electron from one atom's O 1s, In 3d, Ga 2p or Zn 2p shell and out of the cell, while the valence electrons relax, without spin, and the atoms and the other core electrons are held. That cost less the 1s level's depth is set against its mean over eight O, or two atoms of that metal, drawn at random from the perfect cell, and the difference is added to the initial-state shift. So a cell's drawn atoms of one element have the same mean shift in every method, and the methods' agreement on the metals is partly by construction. The crystals were relaxed in r²SCAN in VASP, and then run likewise. In, Ga and Zn count as bonded to O within 2.65, 2.35 and 2.5 Å, and to H within 2.45, 2.2 and 2.25, and H to O within 1.3.", "film's_making": "The film is modelled by 8 cubic, periodic and stoichiometric cells of 162 atoms, with no surface and no hydrogen of their own. A learned potential cooled each from a melt, at 30 K/ps from 1,900 to 700 K, at no pressure. Most compositions were cooled more slowly, but those like this one then tend to crystallise. r²SCAN relaxed the cells to zero pressure, though a cube keeps a shear stress of about 1 GPa, and aged them: it put a vacancy (neutral, and +2) or a proton at each O, or a hydride beside each metal atom, relaxed, undid that and relaxed again, and kept any form that was over 0.04 eV lower with no O–O or metal–metal bond. A wider search can still find lower ones. A sputtered or ALD film isn't made so, and its structure may differ.", "known_errors": "An initial-state shift can have the wrong sign beside a defect: in our first 450 or so defects, r²SCAN's hole added 0.4 to 1.0 eV at a hydroxyl, and took 0.3 to 1.0 eV from a metal with trapped electrons, 0.2 ± 0.1 from a hydride's metal and 0.1 ± 0.2 from an O beside a vacancy. Beside a charged defect that was alone, with no free carriers, the shifts would be roughly 0.2 eV higher for each positive charge and lower for each negative one, which can be 100% of them, and that isn't added. The few drawn atoms leave the zero of the shifts with a hole unsure by about 0.04 eV, or 8% of a shift of 0.5 eV. In five defects' cells, a cutoff of 600 eV or four k-points moved r²SCAN's shifts by at most 0.01 eV, or 2% of their mean size. Between gases, such shifts were within about 5% of those of PySCF with all electrons, though each metal had only two or three gases. No larger cell was tried, and no second code has repeated a film.", "lab_check": "Against hydroxyls' measured O 1s shifts in eight crystalline hydroxides and oxyhydroxides, r²SCAN's were 14% (0.16 eV) off on average, mostly too small, which passes our bar of 25%. LAK's and HSE06's were 12% off. In amorphous InGaZnO₄, ZnGa₂O₄ and ZnAl₂O₄, seven separations of O 1s from a metal's line, less the same in that metal's own oxide, were 92% (0.23 eV) off in r²SCAN, which misses that bar, though the sources themselves scatter by 0.1 to 0.3 eV. The shifts of metal–metal bonds in GaSe and InSe had the right sign and were 33% too small, but are too few for a test. No shift at a vacancy or a hydride was checked.", "series": "XPS shifts: perfect cells of amorphous In–Ga–Zn oxide (In:Ga:Zn = 1:1:2)", "cell": {"name": "cell 4", "atoms": "In18 Ga18 Zn36 O90", "side_Å": 12.73, "film's_density_g/cm³": 5.67}, "atoms": [{"line": "In 3d of atom 10", "neighbours": "O at 2.06, 2.09, 2.20, 2.21, 2.28 and 2.29 Å; nearest metal Ga at 2.90 Å", "initial-state_shift_in_r²SCAN_eV": -0.23, "shift_with_the_hole_eV": {"r²SCAN": -0.17, "LAK": -0.19, "HSE06": -0.18}}, {"line": "In 3d of atom 16", "neighbours": "O at 2.11, 2.15, 2.17, 2.20, 2.32 and 2.32 Å; nearest metal Zn at 3.11 Å", "initial-state_shift_in_r²SCAN_eV": 0.03, "shift_with_the_hole_eV": {"r²SCAN": -0.03, "LAK": -0.01, "HSE06": -0.02}}, {"line": "Ga 2p of atom 23", "neighbours": "O at 1.82, 1.82, 1.83 and 1.90 Å; nearest metal In at 2.90 Å", "initial-state_shift_in_r²SCAN_eV": -0.36, "shift_with_the_hole_eV": {"r²SCAN": -0.33, "LAK": -0.36, "HSE06": -0.33}}, {"line": "Ga 2p of atom 34", "neighbours": "O at 1.87, 1.88, 1.89, 1.93 and 2.15 Å; nearest metal Ga at 3.10 Å", "initial-state_shift_in_r²SCAN_eV": -0.08, "shift_with_the_hole_eV": {"r²SCAN": -0.11, "LAK": -0.08, "HSE06": -0.11}}, {"line": "Zn 2p of atom 61", "neighbours": "O at 1.93, 1.94, 1.96 and 2.11 Å; nearest metal Ga at 2.89 Å", "initial-state_shift_in_r²SCAN_eV": -0.35, "shift_with_the_hole_eV": {"r²SCAN": -0.39, "LAK": -0.4, "HSE06": -0.38}}, {"line": "Zn 2p of atom 69", "neighbours": "O at 1.90, 2.04, 2.08, 2.12 and 2.19 Å; nearest metal Ga at 2.73 Å", "initial-state_shift_in_r²SCAN_eV": -0.18, "shift_with_the_hole_eV": {"r²SCAN": -0.14, "LAK": -0.12, "HSE06": -0.14}}, {"line": "O 1s of atom 80", "neighbours_(and_how_many_O_each_metal_has)": "Ga at 1.83 Å (4 O), Zn at 1.87 Å (4 O), Zn at 1.93 Å (4 O)", "initial-state_shift_in_r²SCAN_eV": -0.08, "shift_with_the_hole_eV": {"r²SCAN": 0.04, "LAK": 0.03, "HSE06": 0.02}}, {"line": "O 1s of atom 84", "neighbours_(and_how_many_O_each_metal_has)": "Ga at 1.84 Å (4 O), Ga at 1.87 Å (5 O), Zn at 2.02 Å (4 O)", "initial-state_shift_in_r²SCAN_eV": -0.07, "shift_with_the_hole_eV": {"r²SCAN": 0.0, "LAK": 0.03, "HSE06": 0.01}}, {"line": "O 1s of atom 105", "neighbours_(and_how_many_O_each_metal_has)": "Ga at 1.89 Å (4 O), Zn at 1.98 Å (4 O), In at 2.03 Å (4 O)", "initial-state_shift_in_r²SCAN_eV": 0.36, "shift_with_the_hole_eV": {"r²SCAN": 0.26, "LAK": 0.27, "HSE06": 0.31}}, {"line": "O 1s of atom 110", "neighbours_(and_how_many_O_each_metal_has)": "Zn at 1.94 Å (4 O), Zn at 2.02 Å (4 O), Zn at 2.05 Å (4 O), In at 2.14 Å (6 O)", "initial-state_shift_in_r²SCAN_eV": -0.12, "shift_with_the_hole_eV": {"r²SCAN": -0.32, "LAK": -0.34, "HSE06": -0.35}}, {"line": "O 1s of atom 122", "neighbours_(and_how_many_O_each_metal_has)": "Ga at 1.89 Å (5 O), Zn at 1.97 Å (4 O), Zn at 2.08 Å (5 O), In at 2.18 Å (5 O)", "initial-state_shift_in_r²SCAN_eV": -0.51, "shift_with_the_hole_eV": {"r²SCAN": -0.59, "LAK": -0.62, "HSE06": -0.61}}, {"line": "O 1s of atom 132", "neighbours_(and_how_many_O_each_metal_has)": "Ga at 1.82 Å (4 O), Zn at 1.89 Å (3 O), In at 2.11 Å (6 O)", "initial-state_shift_in_r²SCAN_eV": -0.22, "shift_with_the_hole_eV": {"r²SCAN": -0.18, "LAK": -0.16, "HSE06": -0.17}}, {"line": "O 1s of atom 153", "neighbours_(and_how_many_O_each_metal_has)": "Ga at 1.80 Å (4 O), Zn at 1.87 Å (4 O), In at 2.14 Å (6 O)", "initial-state_shift_in_r²SCAN_eV": 0.1, "shift_with_the_hole_eV": {"r²SCAN": 0.2, "LAK": 0.23, "HSE06": 0.21}}, {"line": "O 1s of atom 160", "neighbours_(and_how_many_O_each_metal_has)": "Ga at 1.82 Å (4 O), Zn at 1.90 Å (5 O), Zn at 2.03 Å (4 O), Zn at 2.22 Å (5 O)", "initial-state_shift_in_r²SCAN_eV": -0.54, "shift_with_the_hole_eV": {"r²SCAN": -0.49, "LAK": -0.53, "HSE06": -0.51}}], "initial-state_shifts_of_all_its_atoms_in_r²SCAN_eV": {"In": {"atoms": 18, "standard_deviation": 0.27, "least": -0.56, "most": 0.67, "mean_by_neighbours,_where_three_or_more_have_them": {"the 7 with 5 O": 0.03, "the 9 with 6 O": -0.15}}, "Ga": {"atoms": 18, "standard_deviation": 0.31, "least": -0.47, "most": 0.58, "mean_by_neighbours,_where_three_or_more_have_them": {"the 15 with 4 O": -0.01, "the 3 with 5 O": 0.05}}, "Zn": {"atoms": 36, "standard_deviation": 0.32, "least": -0.58, "most": 0.86, "mean_by_neighbours,_where_three_or_more_have_them": {"the 25 with 4 O": 0.0, "the 9 with 5 O": -0.19}}, "O": {"atoms": 90, "standard_deviation": 0.33, "least": -0.6, "most": 0.8, "mean_by_neighbours,_where_three_or_more_have_them": {"the 6 with Ga2Zn": 0.03, "the 8 with GaZn2": -0.24, "the 6 with GaZn3": -0.02, "the 4 with In2Ga": -0.07, "the 11 with In2Zn2": 0.08, "the 5 with In3Zn": 0.22, "the 3 with InGa2": 0.31, "the 3 with InGa2Zn": 0.42, "the 11 with InGaZn": -0.22, "the 15 with InGaZn2": 0.08, "the 4 with InZn2": -0.24, "the 9 with InZn3": -0.02}}}, "mean_binding_energy_of_O_1s_less_a_metal_line's,_less_the_same_in_its_crystalline_oxide_eV": {"In 3d, against In₂O₃": {"r²SCAN": 0.13, "LAK": 0.11, "HSE06": 0.1}, "Ga 2p, against β-Ga₂O₃": {"r²SCAN": -0.09, "LAK": -0.08, "HSE06": -0.1}, "Zn 2p, against ZnO": {"r²SCAN": -0.34, "LAK": -0.32, "HSE06": -0.29}}, "mean_seconds_for_one_hole_on_16_vCPUs,_with_the_last_two_starting_from_r²SCAN's_orbitals": {"the start in PBEsol": 250, "r²SCAN": 395, "LAK": 401, "HSE06": 2554}, "run_times": ["r²SCAN ground state, with core levels and field gradients, in VASP (162 atoms): 636 s on 16 vCPUs (Intel Xeon).", "single points with a core hole in r²SCAN, then LAK, then HSE06, in VASP, 14 runs (162 atoms): 2,863 to 4,428 s each on 16 vCPUs (AMD EPYC, Intel Xeon).", "LAK ground state, with core levels and field gradients, in VASP (162 atoms): 774 s on 16 vCPUs (AMD EPYC).", "HSE06 ground state, with core levels and field gradients, in VASP (162 atoms): 2,949 s on 16 vCPUs (AMD EPYC)."]}